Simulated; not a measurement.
{"defect": "Si in place of C (an antisite)", "place": "3.8 Å into the 4H-SiC from interface 2, 4H-SiC(11-20) under nitrided SiO₂", "stack": "nitrided SiO₂ on 4H-SiC(11-20)", "series": ["Si on the C site of 4H-SiC in a stack of nitrided SiO₂ on 4H-SiC(11-20), by its depth at interface 2, 4H-SiC(11-20) under nitrided SiO₂"], "model": "The clean cell has 251 atoms and is 10.7 × 10.1 Å in the plane. It repeats 15 Å of 4H-SiC and 12 Å of amorphous SiO₂, with no vacuum. In the plane the 4H-SiC has r²SCAN's lattice constant (a = 3.078 Å). The film is one small, fully bonded network of about 2.3 g/cm³, which stands in for the glass. Each face has seven Si–O and one C–Si bonds to the film, with six threefold N atoms in place of C. The cell is one of 48 networks that were annealed by switching bonds under a model of springs, with four H atoms on chosen sorts of site. The learned potential PET-MAD relaxed the lowest, and r²SCAN chose among eight for a low energy, a clean gap, a small field in the channel and a usual density. The cell was aged until 47 anneals and pushes with PET-MAD proposed nothing that r²SCAN put 0.01 eV lower. r²SCAN then relaxed its atoms and its period. A real interface has many local structures, and this is only one.", "method": "Plane-wave PAW DFT in our DFT code, with waves that fade out about a cutoff of 510 eV and end at 561, the one k-point (¼, ¼, ¼) and 0.01 eV of Gaussian smearing. The meta-GGA r²SCAN and the screened hybrid HSE06 each relaxed all the atoms, at a fixed lattice. The learned potential PET-MAD, which knows no charge, relaxed 52 starts near this site and proposed 11 forms. Rough neutral single points, and then the relaxed states' orbitals, suggested which charges could be stable with the Fermi level between about -0.2 and 3.4 eV on HSE06's scale below. No charge past ±4 was tried, nor past ±2 in a cell that differs from the clean one only by an O atom or an added H. r²SCAN relaxed the likeliest forms, and some that were built by rule, with the charge +4, +3, +2, +1 or 0. In each charge that it held, it also relaxed any new form among the lowest two that another learned potential found from those forms and 32 or more distortions. That search had two rounds, whose starts and forms are counted together, repeats included. The second had more and other distortions, and handed up to twice as many forms to r²SCAN. HSE06 relaxed the lowest of them and further starts, with the charge +2, +1 or 0. Each charge's lowest state was then solved again, in every functional, with a free spin and a search for lower electronic states. A charge counts only if it stays at the defect. Its periodic images are removed by this study's own solution of Komsa and Pasquarello's model, with a Gaussian charge and a fitted dipole between layers of calculated permittivity, lined up at the far atoms. As a check, HSE06 relaxed each state again in a cell of twice the area, without that search. A layer's band edges are calculated apart, in the same functional on a k-mesh, and lined up by the potential at its inner atoms. They are the bulk material's, and lack a thin layer's confinement, though a monolayer's are those of the lone sheet. A crystal's have r²SCAN's shift from spin–orbit coupling, which nothing else has, and a glass's lie in the tails of its bands. No energy has vibrations or temperature.", "known_errors": "Against 10 measured levels of dangling bonds at Si and SiC under SiO₂, HSE06 was 0.58 eV off on average (28% of the gap). That failed our check, as it did no better between like cases than predicting no change. On Si its +1/0 levels were on average 0.31 eV too low (28%), and its 0/−1 levels 0.13 eV too high (12%). On SiC those of a C adatom over a second-layer C, which may not be the measured centre, were 2.01 eV too high (62%). On the hollow site, which was tried afterwards, its +1/0 level was 0.43 eV too low (13%), and its 0/−1 level 0.92 eV too high (28%). Against 46 measured levels of main-group defects in bulk crystals, placed in the middle of such stacks' channels, HSE06 gave a value for 43, and was 0.13 eV off on average (7% of the gap). That missed our marks, but beat predicting no change between like cases. Against 24 measured levels of transition metals placed likewise, HSE06 was 0.18 eV off on average (13% of the gap). That passed our check. Against 9 measured levels in insulators, which are less surely assigned, HSE06 gave a value for 7, and was 0.54 eV off on average (8% of the insulator's calculated gap), mostly too low. That missed our marks, but beat predicting no change between like cases. Against 36 measured valence offsets at insulators, HSE06 was 0.73 eV off on average (36% of their size), mostly too low. That missed our marks, but beat predicting no change between like cases. HSE06's isotropic hyperfine couplings were a median of 22% from 9 measured ones. That missed our marks, but beat predicting no change between like cases. A 4×4 k-mesh moved r²SCAN's formation energies of seven defects by up to 0.03 eV (about 1%) in a stack on Si that is 12 Å wide, and a Si vacancy's by 0.18 eV (about 5%) in one of 11 Å. The search for forms had one round unless the method says two, and it can miss a lower one, above all in a glass. After one round, a harder search put some charge over 0.1 eV lower in r²SCAN in 18 of 70 random defects, by 0.55 eV on average (19% of those formation energies) and up to 1.3. After two, a third round did so in 8 of 50 others, by 0.47 eV on average (23% of those formation energies) and up to 1.0. A state with fewer than two unpaired electrons had our DFT code's light search for lower electronic states, and its standard one lowered none of 180 such states. In 139 defects, VASP's r²SCAN levels on the same structures differed by 0.02 eV on average (0.8% of the first layer's HSE06 gap).", "notes": ["At a level outside the gap of 4H-SiC, one of the two charges would in time give its carrier to those bands. It stays at the defect here, since this thin cell's gap is wider or its own atoms hold it."], "conventions": "Edges, levels and orbitals count from each functional's own valence edge of 4H-SiC, where that layer comes nearest to the defect. A formation energy has the Fermi level there, and exchanges atoms with Si and graphite. A solid element has its r²SCAN structure, a dense k-mesh, and no spin unless it's Cr, Mn, Fe, Co or Ni. Atoms keep their numbers in the clean stack. The near atoms' places count from the defect's centre, with z across the layers. Each is at its periodic image nearest that, so a bond may cross the cell's edge. An IAO charge is an atom's charge in our DFT code's intrinsic atomic orbitals. A distortion includes any shift of whole layers against each other, which so small a cell can exaggerate.", "the_site_in_the_clean_stack_in_HSE06": {"atoms": [{"atom": "C36", "bonds_angstrom": ["Si 1.872", "Si 1.873", "Si 1.886", "Si 1.901"], "bond_angles_degrees": [107.4, 108.8, 109.1, 110.1, 110.4, 111.0], "iao_charge": -1.08}]}, "band_edges_eV": {"HSE06": {"4H-SiC": {"valence": 0.0, "conduction": 3.13}, "amorphous SiO₂": {"valence": -2.6, "conduction": 4.88}}, "HISS": {"4H-SiC": {"valence": 0.0, "conduction": 3.67}, "amorphous SiO₂": {"valence": -2.97, "conduction": 5.57}}, "TASK": {"4H-SiC": {"valence": 0.0, "conduction": 2.96}, "amorphous SiO₂": {"valence": -2.42, "conduction": 6.07}}, "r²SCAN": {"4H-SiC": {"valence": 0.0, "conduction": 2.6}, "amorphous SiO₂": {"valence": -2.16, "conduction": 4.2}}, "G₀W₀ from HSE06, in the bulk crystal, on HSE06's scale, with no like correction to the defect's levels": {"known_error": "G₀W₀'s edges aren't shown to be better than the hybrids'. It has no vertex terms or vibrations, its gap of Si is 1.41 eV, or 26% over the 1.12 measured at room temperature, and a start from r²SCAN made seven crystals' gaps 6 to 15% narrower.", "4H-SiC": {"valence": -0.68, "conduction": 3.01}}}, "lowest held charges as the Fermi level rises through the gap of 4H-SiC": {"HSE06": ["+1", "0"], "HISS": ["+2", "+1", "0"], "TASK": ["+1", "0"], "r²SCAN": ["+1", "0"]}, "charge_transition_levels": [{"charges": "+2/+1", "eV": {"HSE06": -0.04, "HISS": 0.15, "TASK": -0.54, "r²SCAN": -0.35}, "against 4H-SiC": {"under the valence edge": ["HSE06", "TASK", "r²SCAN"], "in the gap": ["HISS"]}, "in_HSE06": {"both_charges_can_be_the_lowest": true, "mass_weighted_distortion_angstrom_root_u": 4.0, "note": "The two charges differ in their bonds, so the distortion and any relaxation energy include that rebonding, which may have a barrier.", "from the edges of 4H-SiC, eV": {"over_valence": -0.04, "under_conduction": 3.17}, "from the edges of amorphous SiO₂, eV": {"over_valence": 2.56, "under_conduction": 4.91}, "at the fixed atoms of charge +2": {"vertical_level_eV": 1.25, "relaxation_energy_eV": 1.29}, "eV in a cell of twice the area": -0.04}}, {"charges": "+1/0", "eV": {"HSE06": 0.45, "HISS": 0.65, "TASK": 0.12, "r²SCAN": 0.17}, "against 4H-SiC": {"in the gap": ["HSE06", "HISS", "TASK", "r²SCAN"]}, "in_HSE06": {"both_charges_can_be_the_lowest": true, "mass_weighted_distortion_angstrom_root_u": 1.1, "from the edges of 4H-SiC, eV": {"over_valence": 0.45, "under_conduction": 2.69}, "from the edges of amorphous SiO₂, eV": {"over_valence": 3.04, "under_conduction": 4.43}, "at the fixed atoms of charge +1": {"vertical_level_eV": 0.96, "relaxation_energy_eV": 0.51}, "at the fixed atoms of charge 0": {"vertical_level_eV": 0.01, "relaxation_energy_eV": 0.44}, "eV in a cell of twice the area": 0.44}}], "U = E(q+1) + E(q−1) − 2E(q), in eV, by q": {"+1": {"HSE06": 0.49, "HISS": 0.5, "TASK": 0.66, "r²SCAN": 0.52}}, "charge_states": [{"charge": "+2", "formation_energy_eV": {"HSE06": 3.84, "HISS": 3.6, "r²SCAN": 4.53}, "in_HSE06": {"net_spin_moment_mu_B": 0, "atoms": [{"atom": "Si252", "bonds_angstrom": {"N4": 2.117, "Si45": 2.165, "Si35": 2.177, "Si25": 2.212, "Si57": 2.44}, "iao_charge": 0.04}], "new_bonds_angstrom": {"N4–Si252": 2.12, "Si25–Si252": 2.21, "Si35–Si252": 2.18, "Si45–Si252": 2.16, "Si57–Si252": 2.44}, "largest_move_of_a_host_atom_angstrom": {"within 5 Å": 0.5, "beyond": 0.21}, "localised_orbitals": [{"eV": 1.09, "spin": "both", "filling": 0.0, "share_on_the_near_atoms": 0.78, "largest_shares": {"Si252": 0.21, "Si57": 0.17, "N4": 0.12, "Si25": 0.09}}], "included_correction_for_periodic_images_eV": 0.21, "near_atoms_angstrom": {"Si252": [0.15, -0.12, -0.31], "Si57": [-1.04, 0.71, 1.65], "Si45": [2.12, 0.73, -0.03], "Si35": [-0.02, -2.26, 0.03], "Si25": [-1.19, 0.82, -1.8], "N4": [0.16, -0.15, -2.43], "C68": [0.01, -0.03, 2.99], "C58": [-0.89, 2.53, 1.49], "C50": [-2.7, -0.03, 1.52], "C56": [2.74, -0.02, 1.54], "C46": [1.84, 2.57, -0.03], "C18": [-2.75, -0.03, -1.59], "C42": [1.83, -2.61, 0.02], "C54": [-0.93, -2.63, 1.58], "C22": [-0.98, -2.64, -1.54], "C26": [-0.93, 2.61, -1.69], "C24": [2.82, -0.02, -1.62]}}, "change of HSE06's formation energy in a cell of twice the area, eV": -0.02}, {"charge": "+1", "formation_energy_eV": {"HSE06": 3.8, "HISS": 3.75, "r²SCAN": 4.19}, "in_HSE06": {"net_spin_moment_mu_B": 1, "atoms": [{"atom": "Si252", "bonds_angstrom": {"Si45": 2.169, "Si57": 2.175, "Si35": 2.178, "Si25": 2.251}, "bond_angles_degrees": [106.6, 107.7, 108.5, 110.0, 111.4, 112.3], "iao_charge": -0.1}], "new_bonds_angstrom": {"Si25–Si252": 2.25, "Si35–Si252": 2.18, "Si45–Si252": 2.17, "Si57–Si252": 2.18}, "largest_move_of_a_host_atom_angstrom": {"within 5 Å": 0.37, "beyond": 0.06}, "hirshfeld_spins": {"Si252": 0.25, "Si25": 0.15, "N4": 0.13, "C18": 0.06}, "hyperfine_couplings_MHz": [{"atom": "Si252", "isotope": "Si-29", "isotropic": -6.7, "principal_values": [-115.5, 46.6, 48.7]}, {"atom": "Si25", "isotope": "Si-29", "isotropic": -10.4, "principal_values": [-58.8, 13.6, 14.0]}, {"atom": "C18", "isotope": "C-13", "isotropic": 18.8, "principal_values": [10.4, 10.6, 35.5]}, {"atom": "C68", "isotope": "C-13", "isotropic": 14.2, "principal_values": [7.9, 8.0, 26.7]}], "localised_orbitals": [{"eV": 0.75, "spin": "down", "filling": 0.0, "share_on_the_near_atoms": 0.81, "largest_shares": {"Si252": 0.26, "Si25": 0.14, "N4": 0.12, "C18": 0.06}}], "included_correction_for_periodic_images_eV": 0.05, "near_atoms_angstrom": {"Si252": [0.03, -0.03, 0.02], "Si57": [-1.06, 0.72, 1.74], "Si45": [2.06, 0.72, -0.07], "Si35": [-0.02, -2.21, 0.0], "Si25": [-1.01, 0.69, -1.85], "N4": [0.13, -0.15, -2.87], "C18": [-2.67, -0.04, -1.57], "C68": [-0.02, -0.02, 3.11], "C56": [2.71, -0.01, 1.53], "C58": [-0.92, 2.57, 1.54], "C46": [1.83, 2.57, -0.04], "C50": [-2.75, -0.02, 1.57], "C42": [1.82, -2.6, 0.0], "C26": [-0.91, 2.54, -1.68], "C54": [-0.93, -2.62, 1.57], "C22": [-0.95, -2.62, -1.58], "C24": [2.77, -0.02, -1.65]}}, "change of HSE06's formation energy in a cell of twice the area, eV": -0.02, "higher_forms_without_the_electronic_search": {"r²SCAN": [{"eV_higher": 2.15, "net_spin_moment_mu_B": 1, "new_bonds_angstrom": {"Si5–Si25": 2.53, "C18–Si252": 2.09, "Si25–Si252": 2.45, "Si35–Si252": 2.19, "Si45–Si252": 2.33, "Si57–Si252": 2.19}, "broken_bonds_angstrom": {"Si5–C18": 2.78}}]}}, {"charge": "0", "formation_energy_eV": {"HSE06": 4.25, "HISS": 4.4, "r²SCAN": 4.35}, "in_HSE06": {"net_spin_moment_mu_B": 0, "atoms": [{"atom": "Si252", "bonds_angstrom": {"Si57": 2.144, "Si25": 2.15, "Si45": 2.152, "Si35": 2.175}, "bond_angles_degrees": [107.2, 108.4, 108.9, 109.6, 110.9, 111.8], "iao_charge": -0.27}], "new_bonds_angstrom": {"Si25–Si252": 2.15, "Si35–Si252": 2.18, "Si45–Si252": 2.15, "Si57–Si252": 2.14}, "largest_move_of_a_host_atom_angstrom": {"within 5 Å": 0.3, "beyond": 0.08}, "localised_orbitals": [{"eV": -0.02, "spin": "both", "filling": 1.0, "share_on_the_near_atoms": 0.68, "largest_shares": {"Si252": 0.19, "Si35": 0.1, "Si45": 0.07, "C46": 0.06}}, {"eV": 0.07, "spin": "both", "filling": 1.0, "share_on_the_near_atoms": 0.66, "largest_shares": {"Si252": 0.18, "Si57": 0.1, "C50": 0.06, "C58": 0.06}}, {"eV": 0.22, "spin": "both", "filling": 1.0, "share_on_the_near_atoms": 0.76, "largest_shares": {"Si252": 0.22, "Si25": 0.12, "N4": 0.09, "C18": 0.07}}], "included_correction_for_periodic_images_eV": 0.0, "near_atoms_angstrom": {"Si252": [0.0, 0.0, 0.0], "Si57": [-1.02, 0.7, 1.75], "Si25": [-0.97, 0.65, -1.8], "Si45": [2.04, 0.7, -0.04], "Si35": [-0.03, -2.17, -0.01], "N4": [0.11, -0.15, -2.97], "C58": [-0.92, 2.56, 1.55], "C18": [-2.7, -0.03, -1.61], "C56": [2.73, -0.01, 1.55], "C46": [1.82, 2.56, -0.03], "C50": [-2.73, -0.02, 1.57], "C68": [-0.01, -0.02, 3.16], "C42": [1.81, -2.6, 0.0], "C54": [-0.93, -2.61, 1.57], "C26": [-0.92, 2.54, -1.7], "C22": [-0.95, -2.61, -1.59], "C24": [2.75, -0.03, -1.64]}}, "change of HSE06's formation energy in a cell of twice the area, eV": -0.03, "higher_forms_without_the_electronic_search": {"r²SCAN": [{"eV_higher": 2.73, "net_spin_moment_mu_B": 0, "new_bonds_angstrom": {"Si5–Si25": 2.35, "C18–Si252": 1.97, "Si35–Si252": 2.18, "Si45–Si252": 2.31, "Si57–Si252": 2.18}, "broken_bonds_angstrom": {"Si5–C18": 2.95}}]}}], "to_add_to_HSE06's_formation_energies_eV": {"with Si from 4H-SiC that is in equilibrium with the element C": 0.55, "with C from 4H-SiC that is in equilibrium with the element Si": -0.55}, "charges_tried_and_not_held": {"r²SCAN": {"+4": "a hole lay in the stack's own filled states, wholly or in part", "+3": "a hole lay in the stack's own filled states, wholly or in part"}}, "agreement_of_the_functionals": {"formation_energies_of_one_sign": "3 of 3"}, "run_times": ["r²SCAN relaxation in our DFT code, 25 runs (251 atoms): 35 to 557 s each on 16 vCPUs (AMD EPYC, Intel Xeon).", "search of the defect's forms with the learned potential PET-MAD, 2 runs (251 atoms): 221 to 377 s each on 16 vCPUs (AMD EPYC).", "r²SCAN single point with a search for lower states in our DFT code, 4 runs (251 atoms): 76 to 538 s each on 16 vCPUs (AMD EPYC, Intel Xeon).", "r²SCAN rough single points on the proposed forms in our DFT code, 3 runs (251 atoms): 24 to 348 s each on 16 vCPUs (AMD EPYC, Intel Xeon).", "relaxations with a learned potential, and not DFT, 6 runs (251 atoms): 6 to 14 s each on one shared H100.", "HSE06 relaxation in our DFT code, 4 runs (251 atoms): 131 to 489 s each on 16 vCPUs (AMD EPYC).", "HSE06 single point with a search for lower states in our DFT code (251 atoms): 25 s on one H200.", "HSE06 single point with a search for lower states in our DFT code, 6 runs (251 atoms): 941 to 1,453 s each on 16 vCPUs (AMD EPYC, AMD EPYC 9755, Intel Xeon, Intel Xeon 6975P-C).", "HISS single point with a search for lower states in our DFT code, 3 runs (251 atoms): 798 to 1,498 s each on 16 vCPUs (AMD EPYC, Intel Xeon).", "HISS single point with a search for lower states in our DFT code (251 atoms): 45 s on one H200.", "TASK single point with a search for lower states in our DFT code, 4 runs (251 atoms): 71 to 279 s each on 16 vCPUs (AMD EPYC, Intel Xeon 6975P-C, Intel Xeon Platinum 8259CL).", "HSE06 relaxation in our DFT code (502 atoms): 31 s on one H200.", "HSE06 relaxation in our DFT code, 2 runs (502 atoms): 423 to 440 s each on 32 vCPUs (AMD EPYC).", "HSE06 relaxation in our DFT code (502 atoms): 49 s on one H100."]}